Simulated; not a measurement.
{"formula": "LaSc2Au4Zn", "space_group": "R-3m", "property": "Bader charges", "method": {"name": "r²SCAN, with Bader's analysis of the density", "program": "our DFT code", "known_error": "In our tests on over 100 crystals, our DFT code's and VASP's mean charges of an element differed by 0.01 e in the median, and by about 0.3 e at most, in perchlorates, where our DFT code's match a calculation with all the electrons."}, "notes": ["Sites are numbered by element in the order of the structure's list, and are given only where an element's atoms differ by 0.05 e or more.", "A Bader charge is not an oxidation state: in a salt it's usually smaller, and in an alloy it also counts how the atoms share the space.", "Our own script averages the atoms' charges, and gives any maximum of the density on a bond between two like atoms of a non-metal or metalloid to those atoms.", "Electrons between the atoms, as in an electride, count as an atom's unless the density has a maximum there.", "The values leave out spin–orbit coupling."], "values": {"mean_charges_e": {"La": 1.65, "Sc": 1.64, "Au": -1.3, "Zn": 0.28}, "charges_of_unlike_sites_e": {"Au1": -1.21, "Au2": -1.39}, "mean_basin_volumes_Å3": {"La": 22.9, "Sc": 11.2, "Au": 27.4, "Zn": 14.1}}, "structure": {"cell": {"a": 4.687, "c": 26.665}, "sites": [["La", "3a", 0, 0, 0], ["Sc", "6c", 0, 0, 0.2305], ["Au", "6c", 0, 0, 0.1225], ["Au", "6c", 0, 0, 0.4002], ["Zn", "3b", 0, 0, 0.5]], "relaxed_in": "r²SCAN", "starting_structure": "a calculated one from the Alexandria database"}, "ground_state": {"method": "r²SCAN", "program": "our DFT code", "energy_above_hull_meV_per_atom": 85, "magnetic_order": "none"}, "run_times": {"this_property": ["Our DFT code, r²SCAN single point with Bader charges (8 atoms, 578 k-points): 75 s on 4 vCPUs (Intel Xeon)."]}}